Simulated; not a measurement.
{"formula": "Zr4PdAs", "space_group": "P4/mcc", "property": "electric field gradients and quadrupole couplings", "method": {"name": "r²SCAN", "program": "dft", "known_error": "In our tests on 74 crystals, 83 quadrupole couplings of various elements lay typically 10% from the measured ones, and within 25% four times in five, though small ones can be far off."}, "notes": ["The gradients are for atoms at rest. Vzz is the tensor's principal value of largest size. A coupling is the size of eQVzz/h, for the isotope's tabulated quadrupole moment Q (Stone, IAEA, INDC(NDS)-0833, 2021)."], "caution": "Some of these results are doubtful; see the notes after them.", "values": {"sites": {"Zr": {"Vzz_1e21_V_per_m2": 4.01, "asymmetry": 0.2, "isotope": "91Zr", "quadrupole_coupling_size_MHz": 17.1, "highest_NQR_line_MHz": 5.08}, "Pd": {"Vzz_1e21_V_per_m2": null}, "As": {"Vzz_1e21_V_per_m2": 17.9, "asymmetry": 0.0, "Vzz_axis": "along c (towards a neighbouring As)", "isotope": "75As", "quadrupole_coupling_size_MHz": 134, "highest_NQR_line_MHz": 67.2}}}, "structure": {"cell": {"a": 6.608, "c": 5.512}, "sites": [["Zr", "8m", 0.1571, 0.3443, 0], ["Pd", "2a", 0, 0, 0.25], ["As", "2c", 0.5, 0.5, 0.25]], "relaxed_in": "r²SCAN", "starting_structure": "a calculated one from the Alexandria database"}, "ground_state": {"method": "r²SCAN", "program": "dft", "energy_above_hull_meV_per_atom": 67, "magnetic_order": "none"}, "notes_on_the_results": {"notes": ["In 10²¹ V/m², Vzz comes out as −2.21 (asymmetry 0.00) at Pd. That isn't given as a value, since it's what is left of large parts that cancel, on which our codes have disagreed.", "By Löwdin's projections, As's p orbital along the axis of Vzz holds 1.06 electrons, and the two across it 1.35 each on average. These counts move charge from anions to cations, so they compare only between sites with like neighbours, and to about 0.03 electron. In our tests such counts followed large changes of a gradient, but not always those of about 10%.", "At Zr, a coarser mesh of k-points may change the gradient by up to a quarter, or by 0.04 × 10²¹ V/m² where it is small."]}, "run_times": {"this_property": ["r²SCAN single point with electric field gradients (12 atoms, 768 k-points): 10 s on 16 vCPUs (AMD EPYC).", "r²SCAN single point with electric field gradients (12 atoms, 360 k-points): 17 s on 4 vCPUs (AMD EPYC).", "r²SCAN single point (12 atoms, 360 k-points): 30 s on 4 vCPUs (AMD EPYC).", "Together these used 5.8 vCPU-minutes."]}}